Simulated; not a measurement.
{"material": "amorphous SiO₂/largely crystalline HfO₂ with an oxide layer of 50% Gd and 50% Zr", "family": "dipole layers between amorphous silica and largely crystalline hafnia", "design": {"dopant": "Gd", "codopant": "Zr", "share": 50}, "added_cations_1e14_per_cm2": {"Gd": 3.63, "Zr": 3.63}, "method": "Learned potentials made this structure. NEP89 quenched the two films, and PET-MAD relaxed them, and then, with every mass set to 25 u, melted the middle of the stack at 5000 K, held it at 3200 K for 4.5 ps, cooled it to 1400 K in 9 ps and then to 100 K, and relaxed it. r²SCAN in VASP at 420 eV (PAW, Γ point, dipole correction) then relaxed it for up to 12 steps, towards 0.12 eV/Å. Atoms tagged 0 stayed where the potentials put them, and those tagged 2 moved as one body. A threshold shift is the vacuum step of a blank, which is the same stack with a layer of HfO₂, less this stack's. The learned potential is poor for open 4f shells, so it melted Y in place of Gd, and only the DFT relaxation tells the two apart. There Gd is trivalent, with its 4f electrons held in the core, so their levels are left out of the gap. Our DFT code has no PAW file of Eu, Gd or Yb with 4f in the core, so VASP calculated these cells. The undoped ones are our DFT code's.", "check_against_measurements": "This method missed its check: for six elements, differences between mean shifts were 0.32 V off, where 0.25 was allowed and predicting no change gives 0.44. That supports a large change's direction, and not its size. The other quantities are unchecked. Measured with Gd alone, in other stacks: about −0.35 V from a cap of unknown dose, though +0.11 V without the gate's silicon overlayer (Caraveo-Frescas et al., Applied Physics Letters, 2012). No measured shift was compared for Zr.", "limits": "There is no silicon channel, gate metal or fixed charge, and the layer was put at the interface by hand. The potentials have no explicit long-range electrostatics. PET-MAD's energies favour large dipoles more than r²SCAN's do, so it probably exaggerates differences between layers. The slab's free faces can set its gap. The melt's height is fixed by an assumed volume for each oxide, which the added thickness mostly repeats.", "note": "This is one small glass. Its step scatters from glass to glass by 0.6 to 1.2 V, depending on the layer, so only the mean of many is a prediction. A state's shares are of its weight inside VASP's PAW spheres, and another division would give other shares.", "zero_of_the_shifts": "The blank only adds HfO₂ to HfO₂, which should shift nothing, yet its vacuum step lies 0.26 ± 0.05 V from that of the stack with no layer, for an unknown cause. So the zero of these shifts is unsure by about that much, and those from the blank were mostly more negative than the measured ones. This layer's mean shift is negative from the blank and positive from the stack with no layer, so the calculation doesn't show which way it moves a threshold.", "threshold_shift_of_all_cells_V": {"mean": -0.202, "standard_error": 0.063, "cells": 128, "mean_from_the_stack_with_no_layer": 0.063}, "r2SCAN": {"vacuum_step_hafnia_less_silica_eV": -0.11, "slab_gap_eV": 3.594, "highest_filled_state_shares": {"Si": 0.0, "O": 0.96, "Hf": 0.04, "Zr": 0.01, "Gd": 0.0}, "lowest_empty_state_shares": {"Si": 0.35, "O": 0.54, "Hf": 0.0, "Zr": 0.01, "Gd": 0.09}, "threshold_shift_V": -1.517, "largest_force_left_eV_per_angstrom": 0.104, "dopants": {"Gd": {"effective_coordination_number": 4.94, "oxygen_bond_angstrom": 2.265, "share_of_its_oxygens_on_Si": 0.41, "share_of_its_oxygens_on_Hf": 0.59}, "Zr": {"effective_coordination_number": 6.01, "oxygen_bond_angstrom": 2.131, "share_of_its_oxygens_on_Si": 0.29, "share_of_its_oxygens_on_Hf": 0.62}}, "Si_O_Si_bridges": 42, "oxygens_on_one_Si": 11, "O_O_bonds": 0}, "structure_from_the_learned_potentials": {"cell_angstrom": [10.5, 10.5, 29.0], "elements": "Si Si O O Si O O Si O Si Si Si O O O O Si Si O O O O Si O O O O O Si O Si O O O O O Si O Si O Si O O O O O O O O O Si O Si Si Si Si O Si O O O O O Si Si O O O O O O Si O O O O O O Hf O O O O O Hf O O Hf O Hf O O Hf O O O Hf Hf O Hf Hf O O Hf O O O O Hf Hf O Hf Hf Hf O O O O Hf O O O O O O O Hf O Hf Hf O O Hf O O O O Hf Hf Hf O Hf O O Zr O O O O Gd O Gd O O Zr O Zr O O O Zr O O Gd Gd O", "tags": "1001111011100101110100101010010110101001110001111110100011100001001110101122122121122222211111211212222112122221212111122211111121222121212111221111111111111111111111", "positions_angstrom": [[0.427, 3.112, 12.88], [10.06, 7.42, 6.179], [2.42, 7.739, 7.318], [3.601, 8.138, 9.645], [2.647, 1.335, 11.965], [0.278, 3.306, 9.213], [6.208, 5.206, 10.321], [6.4, 3.985, 6.726], [6.438, 0.325, 10.756], [5.69, 0.534, 14.824], [9.53, 2.814, 10.152], [7.18, 6.887, 5.873], [9.618, 8.591, 7.231], [6.104, 0.166, 13.241], [2.889, 2.609, 8.242], [0.77, 9.408, 9.736], [4.685, 5.183, 14.114], [7.54, 4.981, 9.434], [6.654, 5.325, 5.783], [0.335, 8.613, 14.539], [2.307, 5.9, 5.522], [6.117, 7.909, 5.142], [4.788, 5.062, 11.118], [0.992, 3.598, 6.716], [3.972, 4.25, 9.96], [8.722, 7.001, 5.313], [10.035, 7.669, 11.132], [6.251, 1.048, 8.289], [8.091, 9.01, 7.596], [4.854, 4.423, 12.62], [3.432, 8.661, 8.168], [2.095, 0.941, 10.468], [5.118, 9.495, 15.123], [0.709, 1.144, 8.163], [8.52, 4.062, 10.279], [4.889, 4.062, 7.295], [8.497, 7.451, 10.805], [2.571, 5.163, 7.996], [4.986, 8.916, 5.767], [2.006, 8.124, 11.782], [1.596, 0.172, 9.135], [1.986, 2.727, 12.449], [0.806, 8.001, 5.275], [0.138, 6.085, 6.94], [6.625, 2.439, 6.144], [4.571, 9.147, 11.838], [8.59, 1.56, 9.615], [7.447, 7.871, 11.856], [10.026, 2.532, 11.634], [8.249, 6.488, 9.567], [3.571, 8.006, 11.228], [2.778, 10.134, 8.16], [0.592, 8.951, 11.288], [1.266, 2.675, 8.05], [3.678, 4.028, 8.362], [6.469, 0.862, 6.665], [4.163, 6.536, 11.491], [5.282, 0.151, 11.853], [10.4, 2.127, 14.11], [7.447, 4.266, 7.925], [7.717, 10.283, 6.608], [4.834, 8.659, 7.374], [3.55, 8.438, 5.081], [7.321, 0.568, 9.456], [1.484, 5.181, 6.77], [7.299, 7.582, 7.358], [2.416, 0.251, 13.12], [7.914, 9.531, 9.128], [8.559, 4.262, 16.113], [5.354, 0.035, 5.74], [4.266, 1.38, 11.715], [2.321, 7.546, 5.703], [5.086, 0.822, 19.951], [3.544, 5.99, 18.698], [3.695, 4.313, 23.868], [6.14, 7.807, 23.916], [2.492, 7.719, 16.034], [6.46, 6.055, 22.104], [7.577, 0.807, 22.384], [5.157, 9.493, 18.194], [3.739, 6.052, 21.908], [0.173, 9.006, 17.906], [2.396, 7.906, 20.269], [8.994, 9.555, 21.907], [7.578, 4.306, 22.39], [8.948, 7.807, 23.865], [3.694, 0.808, 23.859], [2.329, 7.804, 22.386], [6.136, 0.802, 23.909], [0.932, 0.523, 17.574], [4.925, 7.043, 16.679], [5.023, 4.004, 20.196], [6.563, 9.596, 19.631], [7.605, 0.933, 20.297], [8.942, 0.809, 23.86], [4.667, 2.69, 18.068], [5.04, 6.073, 19.95], [10.242, 6.055, 23.493], [10.076, 4.535, 19.169], [2.329, 4.306, 22.39], [4.994, 9.553, 23.487], [6.459, 2.557, 22.102], [1.214, 9.556, 22.106], [6.262, 2.507, 19.552], [10.285, 7.225, 19.911], [6.139, 4.302, 23.919], [2.66, 9.809, 17.957], [8.988, 2.56, 21.908], [4.991, 6.054, 23.495], [2.326, 0.807, 22.388], [3.738, 2.563, 21.909], [8.586, 5.994, 19.604], [7.58, 7.805, 22.389], [3.322, 2.601, 19.718], [1.21, 6.054, 22.099], [2.224, 2.11, 18.123], [3.265, 5.986, 14.202], [8.98, 6.461, 17.635], [9.313, 2.526, 19.43], [8.946, 4.313, 23.865], [3.742, 9.553, 21.903], [1.209, 2.556, 22.098], [2.515, 0.779, 20.33], [8.099, 9.503, 18.415], [2.208, 4.257, 20.279], [10.278, 0.683, 19.429], [9.619, 9.186, 19.622], [6.645, 5.947, 18.768], [10.241, 9.554, 23.495], [1.534, 6.144, 19.652], [0.89, 7.803, 23.915], [0.885, 0.807, 23.917], [4.991, 2.555, 23.494], [7.954, 7.855, 15.5], [0.889, 4.303, 23.916], [7.821, 7.929, 20.318], [3.698, 7.806, 23.858], [3.592, 9.609, 19.747], [10.24, 2.556, 23.492], [9.835, 8.084, 16.243], [7.781, 4.049, 20.271], [4.032, 8.833, 16.654], [6.465, 9.554, 22.096], [8.988, 6.057, 21.907], [0.723, 0.139, 14.257], [5.142, 8.111, 20.222], [4.565, 1.613, 15.081], [0.03, 10.021, 12.291], [4.603, 4.369, 15.557], [6.603, 8.198, 13.899], [10.259, 2.519, 17.529], [7.041, 5.958, 16.5], [7.743, 2.418, 18.187], [10.035, 0.133, 16.039], [10.38, 4.715, 16.971], [1.274, 6.075, 17.743], [3.332, 2.549, 16.4], [1.989, 4.131, 16.237], [6.0, 6.161, 14.251], [0.384, 4.69, 13.107], [3.112, 5.911, 16.594], [7.082, 0.781, 15.51], [2.011, 0.946, 15.82], [8.696, 2.023, 16.018], [1.197, 6.569, 13.828], [10.497, 6.264, 15.55]]}, "structure_after_r2SCAN": {"cell_angstrom": [10.5, 10.5, 29.0], "elements": "Si Si O O Si O O Si O Si Si Si O O O O Si Si O O O O Si O O O O O Si O Si O O O O O Si O Si O Si O O O O O O O O O Si O Si Si Si Si O Si O O O O O Si Si O O O O O O Si O O O O O O Hf O O O O O Hf O O Hf O Hf O O Hf O O O Hf Hf O Hf Hf O O Hf O O O O Hf Hf O Hf Hf Hf O O O O Hf O O O O O O O Hf O Hf Hf O O Hf O O O O Hf Hf Hf O Hf O O Zr O O O O Gd O Gd O O Zr O Zr O O O Zr O O Gd Gd O", "tags": "1001111011100101110100101010010110101001110001111110100011100001001110101122122121122222211111211212222112122221212111122211111121222121212111221111111111111111111111", "positions_angstrom": [[0.505, 2.862, 12.886], [10.06, 7.42, 6.179], [2.42, 7.739, 7.318], [3.652, 8.031, 9.591], [2.743, 1.179, 11.948], [0.29, 3.317, 9.209], [6.272, 5.211, 10.259], [6.4, 3.985, 6.726], [6.541, 0.362, 10.749], [5.852, 0.191, 14.748], [9.574, 2.754, 10.156], [7.18, 6.887, 5.873], [9.618, 8.591, 7.231], [6.284, -0.056, 13.169], [2.889, 2.609, 8.242], [0.821, 9.361, 9.734], [4.923, 4.856, 14.034], [7.609, 4.912, 9.428], [6.654, 5.325, 5.783], [0.524, 8.285, 14.5], [2.307, 5.9, 5.522], [6.117, 7.909, 5.142], [4.889, 4.976, 11.083], [0.992, 3.598, 6.716], [4.023, 4.224, 9.931], [8.722, 7.001, 5.313], [10.242, 7.442, 11.019], [6.251, 1.048, 8.289], [8.091, 9.01, 7.596], [5.024, 4.198, 12.494], [3.432, 8.661, 8.168], [2.154, 0.92, 10.435], [5.211, 9.167, 14.963], [0.709, 1.144, 8.163], [8.526, 3.972, 10.329], [4.889, 4.062, 7.295], [8.698, 7.233, 10.774], [2.571, 5.163, 7.996], [4.986, 8.916, 5.767], [2.135, 8.007, 11.723], [1.594, 0.16, 9.137], [2.082, 2.544, 12.483], [0.806, 8.001, 5.275], [0.138, 6.085, 6.94], [6.625, 2.439, 6.144], [4.707, 9.049, 11.71], [8.646, 1.548, 9.514], [7.657, 7.639, 11.83], [10.112, 2.355, 11.591], [8.402, 6.367, 9.477], [3.69, 7.906, 11.177], [2.778, 10.134, 8.16], [0.708, 8.783, 11.259], [1.266, 2.675, 8.05], [3.678, 4.028, 8.362], [6.469, 0.862, 6.665], [4.267, 6.436, 11.485], [5.407, 0.039, 11.826], [10.519, 1.801, 14.063], [7.447, 4.266, 7.925], [7.717, 10.283, 6.608], [4.834, 8.659, 7.374], [3.55, 8.438, 5.081], [7.366, 0.571, 9.425], [1.484, 5.181, 6.77], [7.299, 7.582, 7.358], [2.486, 0.003, 12.992], [7.924, 9.54, 9.102], [8.833, 3.871, 16.047], [5.354, 0.035, 5.74], [4.358, 1.245, 11.727], [2.321, 7.546, 5.703], [5.441, 0.299, 19.796], [3.863, 5.472, 18.553], [4.054, 3.794, 23.699], [6.5, 7.289, 23.746], [2.712, 7.323, 15.909], [6.82, 5.537, 21.934], [7.936, 0.289, 22.214], [5.447, 8.987, 18.045], [4.099, 5.534, 21.738], [0.516, 8.587, 17.834], [2.758, 7.388, 20.113], [9.353, 9.036, 21.737], [7.937, 3.788, 22.22], [9.307, 7.289, 23.695], [4.053, 0.29, 23.689], [2.688, 7.286, 22.216], [6.495, 0.284, 23.739], [1.195, 0.104, 17.507], [5.154, 6.672, 16.534], [5.36, 3.503, 20.045], [6.882, 9.081, 19.444], [7.951, 0.406, 20.144], [9.301, 0.291, 23.691], [4.948, 2.184, 17.943], [5.339, 5.568, 19.82], [10.601, 5.536, 23.323], [10.406, 4.105, 19.052], [2.688, 3.788, 22.22], [5.353, 9.035, 23.318], [6.818, 2.039, 21.932], [1.573, 9.037, 21.936], [6.571, 1.992, 19.448], [10.624, 6.764, 19.799], [6.499, 3.784, 23.75], [2.958, 9.404, 17.847], [9.347, 2.042, 21.738], [5.35, 5.535, 23.326], [2.685, 0.289, 22.219], [4.098, 2.045, 21.74], [8.911, 5.533, 19.486], [7.94, 7.286, 22.22], [3.647, 2.104, 19.586], [1.569, 5.536, 21.929], [2.482, 1.682, 18.033], [3.488, 5.61, 14.138], [9.278, 6.072, 17.558], [9.624, 2.072, 19.322], [9.305, 3.794, 23.696], [4.101, 9.034, 21.734], [1.568, 2.037, 21.929], [2.874, 0.27, 20.18], [8.446, 8.97, 18.257], [2.556, 3.762, 20.135], [10.584, 0.231, 19.328], [9.942, 8.708, 19.53], [6.964, 5.458, 18.675], [10.6, 9.036, 23.325], [1.845, 5.647, 19.53], [1.25, 7.285, 23.746], [1.244, 0.289, 23.748], [5.35, 2.037, 23.325], [8.202, 7.461, 15.461], [1.248, 3.785, 23.746], [8.168, 7.44, 20.163], [4.057, 7.288, 23.688], [3.926, 9.104, 19.608], [10.599, 2.038, 23.323], [10.062, 7.71, 16.237], [8.129, 3.543, 20.126], [4.235, 8.441, 16.529], [6.824, 9.036, 21.926], [9.347, 5.539, 21.738], [0.863, -0.193, 14.232], [5.5, 7.599, 20.056], [4.763, 1.309, 14.947], [0.052, 9.753, 12.307], [4.878, 4.016, 15.457], [6.843, 7.9, 13.902], [10.535, 2.088, 17.444], [7.303, 5.543, 16.41], [8.032, 1.937, 18.093], [10.235, -0.263, 16.02], [10.67, 4.307, 16.862], [1.573, 5.654, 17.636], [3.548, 2.156, 16.317], [2.218, 3.721, 16.107], [6.244, 5.822, 14.127], [0.429, 4.431, 13.132], [3.373, 5.519, 16.48], [7.225, 0.293, 15.505], [2.22, 0.547, 15.729], [8.865, 1.615, 15.977], [1.412, 6.3, 13.777], [10.737, 5.929, 15.506]]}, "run_times": ["melt and quench of 2 cells with the learned potential PET-MAD, 64 runs (166 atoms): 2,068 to 4,930 s each on 4 vCPUs (AMD EPYC, Intel Xeon).", "r²SCAN relaxation in VASP, 128 runs (166 atoms): 1,004 to 11,550 s each on 16 vCPUs (AMD EPYC, Intel Xeon).", "HSE06 single point in VASP, 4 runs (166 atoms): 1,607 to 2,056 s each on 16 vCPUs (AMD EPYC, Intel Xeon)."]}